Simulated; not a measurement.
{"formula": "Ba2InGa2", "space_group": "C2/c", "property": "relaxed structure and formation energy", "method": {"name": "r²SCAN", "program": "dft", "known_error": "On alloys and other crystals with few anions or none in our tests, it missed measured formation enthalpies by 0.05 eV per atom and volumes by 1.5% on average. Its competing phases and elements may have used any of our builds. Put on one zero, their energies agreed within 0.13 meV per atom in nine of ten, but about one magnetic run in fifty ended in another state."}, "notes": ["A learned potential took the relaxation's first steps, and DFT finished it. No distortion of lower symmetry was looked for, except any that an order of spins or orbitals brings, so the crystal may be unstable against one.", "The hull is built from a list of measured and predicted phases of these elements, in the same method. Most of those were relaxed by a learned potential and then loosely by DFT, which in a few left the potential's cell as it was.", "The states at the Fermi level are averaged over about 0.1 eV.", "The formation energy is relative to bcc Ba, tetragonal In and α-Ga.", "Our list of phases has no other structure of this formula, so none was compared."], "values": {"formation_energy_eV_per_atom": -0.48, "energy_above_hull_meV_per_atom": 98, "cohesive_energy_eV_per_atom": 2.91, "band_gap_eV": 0.0, "states_at_fermi_level_per_eV_per_atom": 0.61, "unenhanced_sommerfeld_coefficient_mJ_per_K2_per_mol_of_atoms": 1.43, "density_g_per_cm3": 5.47, "volume_Å3_per_atom": 32.12, "magnetic_order": "none", "dimensions_of_bonding": 3, "is_polar": false, "nearest_neighbours_Å": {"Ga–Ga": 2.52, "In–Ga": 2.94, "Ba–Ga": 3.43}, "neighbours": {"Ba": "6 Ga at 3.43 to 3.59 Å, 4 In at 3.74 to 4.10 Å and 5 Ba at 3.92 to 4.27 Å", "In": "4 Ga (2 at 2.94 and 2 at 3.32 Å, the nearest two 108° apart) and 8 Ba at 3.74 to 4.10 Å", "Ga": "1 Ga at 2.52 Å, 2 In at 2.94 and 3.32 Å and 6 Ba at 3.43 to 3.59 Å"}, "lowest_mixture_of_other_formulas": [{"formula": "BaGa2", "space_group": "P6/mmm", "share_of_atoms": 0.6, "formation_energy_eV_per_atom": -0.577, "structure_is_from": "the Materials Project"}, {"formula": "BaIn", "space_group": "Cmcm", "share_of_atoms": 0.4, "formation_energy_eV_per_atom": -0.579, "structure_is_from": "the Materials Project"}], "energy_above_that_mixture_meV_per_atom": 98}, "structure": {"cell": {"a": 11.162, "b": 6.576, "c": 9.199, "beta": 107.92}, "sites": [["Ba", "8f", 0.1415, 0.1497, 0.1377], ["In", "4e", 0, 0.6171, 0.25], ["Ga", "8f", 0.1545, 0.3551, 0.4945]], "relaxed_in": "r²SCAN", "before_relaxation": {"source": "a calculated one from the Alexandria database", "space_group": "C2/c", "cell": {"a": 11.166, "b": 6.643, "c": 9.072, "beta": 105.2}, "sites": [["Ba", "8f", 0.1435, 0.1431, 0.1407], ["In", "4e", 0, 0.6213, 0.25], ["Ga", "8f", 0.149, 0.357, 0.4984]]}}, "notes_on_the_results": {"notes": ["No lower state came from starting with parallel or opposed spins."]}, "run_times": {"relaxation_and_ground_state": ["The learned potential PET-MAD, first guess at the structure, which DFT may not use (10 atoms): 19 s on 4 vCPUs (Intel Xeon).", "r²SCAN single point, 2 runs (10 atoms): 12 s (120 k-points, light settings) and 19 s (30 k-points, spin-polarised) on 4 vCPUs (AMD EPYC).", "r²SCAN single point, 8 runs: from 7 s to 17 s (both of those: 10 atoms, 120 k-points, spin-polarised, light settings) on 16 vCPUs, summing to 97 s.", "r²SCAN relaxation, 2 runs (10 atoms, 147 k-points): 9 s (2 steps) and 35 s (spin-polarised, 9 steps) on 16 vCPUs (AMD EPYC).", "r²SCAN single point with band energies (10 atoms, 144 k-points, bands at 187 k-points): 9 s on 16 vCPUs (AMD EPYC).", "Together these used 43 vCPU-minutes."]}}